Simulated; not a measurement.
{"material": "amorphous SiO₂/largely crystalline HfO₂ with an oxide layer of 75% Al and 25% Lu", "family": "dipole layers between amorphous silica and largely crystalline hafnia", "design": {"dopant": "Al", "codopant": "Lu", "share": 25}, "added_cations_1e14_per_cm2": {"Al": 5.44, "Lu": 1.81}, "method": "Learned potentials made this structure. NEP89 quenched the two films, and PET-MAD relaxed them, and then, with every mass set to 25 u, melted the middle of the stack at 5000 K, held it at 3200 K for 4.5 ps, cooled it to 1400 K in 9 ps and then to 100 K, and relaxed it. r²SCAN at 500 eV (PAW, Γ point, dipole correction) then relaxed it for up to 12 steps, towards 0.12 eV/Å. Atoms tagged 0 stayed where the potentials put them, and those tagged 2 moved as one body. The undoped stacks' and crystalline oxides' values were calculated beforehand in the DFT code, with the same PAW files. A threshold shift is the vacuum step of a blank, which is the same stack with a layer of HfO₂, less this stack's.", "check_against_measurements": "This method missed its check: for six elements, differences between mean shifts were 0.32 V off, where 0.25 was allowed and predicting no change gives 0.44. That supports a large change's direction, and not its size. The other quantities are unchecked. Measured with Al alone, in other stacks: +40 mV for each 10¹⁴/cm² (Suarez-Segovia et al., IEEE Electron Device Letters), and +0.12 V for 0.56 nm of its oxide (Zheng et al., IEEE Transactions on Electron Devices, 2022). No measured shift was compared for Lu.", "limits": "There is no silicon channel, gate metal or fixed charge, and the layer was put at the interface by hand. The potentials have no explicit long-range electrostatics. PET-MAD's energies favour large dipoles more than r²SCAN's do, so it probably exaggerates differences between layers. The slab's free faces can set its gap. The melt's height is fixed by an assumed volume for each oxide, which the added thickness mostly repeats.", "note": "This is one small glass. Its step scatters from glass to glass by 0.6 to 1.2 V, depending on the layer, so only the mean of many is a prediction. A state's shares are as the DFT code divides it among the atoms, and another division would give other shares.", "zero_of_the_shifts": "The blank only adds HfO₂ to HfO₂, which should shift nothing, yet its vacuum step lies 0.26 ± 0.05 V from that of the stack with no layer, for an unknown cause. So the zero of these shifts is unsure by about that much, and those from the blank were mostly more negative than the measured ones. This layer's mean shift is negative from the blank and positive from the stack with no layer, so the calculation doesn't show which way it moves a threshold.", "threshold_shift_of_all_cells_V": {"mean": -0.041, "standard_error": 0.077, "cells": 127, "mean_from_the_stack_with_no_layer": 0.223}, "r2SCAN": {"vacuum_step_hafnia_less_silica_eV": -2.333, "slab_gap_eV": 3.89, "highest_filled_state_shares": {"Si": 0.03, "O": 0.96, "Hf": 0.0, "Lu": 0.0, "Al": 0.01}, "lowest_empty_state_shares": {"Si": 0.0, "O": 0.39, "Hf": 0.61, "Lu": 0.0, "Al": 0.0}, "threshold_shift_V": 0.79, "largest_force_left_eV_per_angstrom": 0.216, "dopants": {"Al": {"effective_coordination_number": 3.87, "oxygen_bond_angstrom": 1.761, "share_of_its_oxygens_on_Si": 0.4, "share_of_its_oxygens_on_Hf": 0.6}, "Lu": {"effective_coordination_number": 6.14, "oxygen_bond_angstrom": 2.276, "share_of_its_oxygens_on_Si": 0.15, "share_of_its_oxygens_on_Hf": 0.92}}, "Si_O_Si_bridges": 43, "oxygens_on_one_Si": 10, "O_O_bonds": 0}, "structure_from_the_learned_potentials": {"cell_angstrom": [10.5, 10.5, 28.0], "elements": "Si O Si Si Si O O O O Si O O Si O O O O O Si O O Si O O Si Si O Si O Si O O O O Si O O Si O Si O O O Si Si O Si Si Si O Si O O O Si O O O O O O O O Si O O O O O Si O O Hf O Hf O O O O O O Hf O O O Hf Hf O Hf O O Hf Hf Hf O O Hf O Hf O O Hf Hf Hf O Hf O O O Hf O O Hf Hf Hf O O O O O O Hf O O Hf O O O O O O O O O O Hf O O Hf Hf O O O O O O Lu Al Al Al O O Al O O Lu O O Al O O Al O O", "tags": "00001001110001000001110011011001110110111000011011000011100110111100100022121212221221212222211121112112212222112212212112211122222111111211111111111111111111111111", "positions_angstrom": [[8.664, 9.329, 6.021], [10.185, 8.838, 5.96], [7.684, 6.596, 5.874], [7.259, 2.282, 8.3], [8.21, 8.408, 13.829], [2.057, 10.131, 5.942], [5.978, 1.662, 7.506], [0.668, 4.238, 12.011], [5.703, 9.882, 12.349], [2.811, 2.417, 8.879], [9.453, 3.037, 5.027], [3.985, 9.291, 7.417], [4.941, 5.082, 6.047], [10.069, 10.477, 9.23], [10.035, 4.465, 7.276], [1.264, 8.725, 8.006], [8.048, 9.364, 7.541], [1.68, 3.224, 8.073], [7.469, 8.053, 8.34], [4.873, 7.402, 11.607], [3.656, 7.259, 9.296], [1.687, 8.847, 12.024], [6.226, 5.941, 5.531], [8.746, 0.332, 5.41], [5.319, 4.344, 8.935], [4.168, 6.349, 10.58], [8.416, 2.32, 7.184], [9.3, 1.069, 10.162], [4.226, 3.16, 9.055], [5.539, 1.998, 5.96], [4.389, 0.881, 5.69], [2.962, 5.479, 11.122], [10.186, 7.913, 10.005], [7.845, 1.398, 9.544], [3.386, 0.126, 6.731], [2.252, 2.345, 10.437], [0.593, 5.137, 9.655], [2.026, 5.938, 5.894], [9.721, 1.015, 14.335], [4.619, 9.01, 11.581], [6.811, 3.726, 8.826], [6.88, 1.986, 5.037], [7.811, 8.13, 5.272], [4.512, 8.522, 8.718], [0.859, 4.606, 8.19], [10.163, 2.445, 10.303], [10.373, 0.591, 12.913], [1.22, 8.806, 6.384], [0.932, 2.774, 11.26], [5.361, 5.326, 10.191], [9.922, 4.499, 5.647], [8.8, 5.603, 5.252], [1.813, 5.718, 7.495], [5.887, 7.891, 8.2], [8.95, 7.513, 11.008], [9.278, 0.548, 11.715], [6.96, 7.43, 13.797], [4.932, 5.23, 7.65], [3.539, 5.602, 5.429], [1.603, 9.507, 10.524], [0.738, 9.744, 13.018], [0.9, 5.006, 5.131], [4.637, 9.508, 10.02], [0.521, 9.154, 9.38], [7.746, 7.858, 9.942], [9.213, 6.047, 11.652], [4.967, 3.49, 5.736], [1.839, 7.519, 5.641], [1.262, 7.307, 12.058], [8.409, 1.913, 5.613], [7.998, 6.759, 7.488], [3.024, 1.074, 7.975], [6.296, 5.2, 21.447], [7.408, 3.45, 21.157], [5.108, 0.131, 18.818], [10.129, 10.448, 20.959], [5.682, 7.622, 17.167], [7.738, 1.701, 22.971], [6.568, 10.404, 17.31], [4.93, 1.698, 22.923], [10.128, 3.443, 20.955], [3.632, 10.447, 22.546], [10.369, 6.405, 16.945], [2.16, 10.447, 21.154], [7.41, 10.452, 21.157], [4.158, 1.45, 15.846], [1.044, 1.697, 21.436], [6.267, 5.375, 19.384], [1.046, 8.697, 21.439], [2.488, 8.698, 22.968], [2.487, 1.7, 22.962], [8.884, 3.447, 22.544], [1.046, 5.196, 21.437], [9.989, 3.155, 18.851], [3.611, 9.404, 18.081], [9.347, 8.2, 14.973], [6.297, 8.702, 21.445], [8.615, 8.636, 18.111], [9.044, 4.746, 16.156], [2.29, 4.75, 15.917], [4.88, 10.45, 20.963], [1.516, 5.509, 17.59], [10.262, 8.439, 16.695], [8.883, 10.45, 22.546], [7.74, 5.198, 22.973], [8.266, 0.891, 15.662], [10.182, 1.698, 22.915], [4.93, 5.199, 22.922], [2.158, 6.947, 21.155], [6.294, 1.701, 21.446], [3.736, 1.309, 17.881], [0.883, 4.797, 19.29], [3.632, 6.946, 22.547], [3.63, 3.447, 22.546], [1.957, 0.113, 17.733], [10.127, 6.946, 20.955], [4.93, 8.697, 22.918], [0.651, 9.262, 18.703], [2.487, 5.197, 22.968], [2.056, 1.214, 16.023], [6.032, 1.87, 19.317], [8.886, 6.948, 22.547], [7.74, 8.704, 22.972], [0.796, 1.455, 19.061], [4.299, 4.518, 15.703], [0.226, 3.603, 16.985], [4.879, 6.948, 20.962], [10.182, 5.196, 22.912], [4.879, 3.448, 20.963], [2.159, 3.449, 21.15], [10.182, 8.693, 22.915], [4.537, 6.469, 15.148], [7.474, 5.817, 15.93], [6.037, 8.73, 19.347], [8.679, 1.655, 18.988], [9.46, 10.388, 18.986], [8.274, 4.054, 18.045], [7.408, 6.951, 21.162], [6.266, 3.629, 18.34], [4.851, 6.703, 18.759], [1.64, 8.981, 16.295], [9.681, 0.102, 16.877], [4.644, 4.903, 17.708], [8.118, 2.893, 15.582], [5.866, 4.484, 14.307], [8.77, 8.494, 12.318], [3.733, 8.262, 16.136], [9.458, 4.646, 12.72], [7.02, 3.165, 14.088], [1.257, 5.793, 11.129], [7.535, 9.836, 14.436], [5.432, 2.899, 16.59], [5.896, 10.378, 13.942], [10.088, 4.582, 14.432], [6.26, 1.545, 14.41], [1.255, 3.015, 14.994], [4.578, 10.068, 15.12], [8.107, 3.59, 12.836], [6.267, 6.191, 14.713], [0.903, 1.872, 12.666], [3.222, 9.179, 12.433], [6.915, 8.71, 17.78], [3.473, 2.901, 14.682], [2.98, 6.819, 17.925]]}, "structure_after_r2SCAN": {"cell_angstrom": [10.5, 10.5, 28.0], "elements": "Si O Si Si Si O O O O Si O O Si O O O O O Si O O Si O O Si Si O Si O Si O O O O Si O O Si O Si O O O Si Si O Si Si Si O Si O O O Si O O O O O O O O Si O O O O O Si O O Hf O Hf O O O O O O Hf O O O Hf Hf O Hf O O Hf Hf Hf O O Hf O Hf O O Hf Hf Hf O Hf O O O Hf O O Hf Hf Hf O O O O O O Hf O O Hf O O O O O O O O O O Hf O O Hf Hf O O O O O O Lu Al Al Al O O Al O O Lu O O Al O O Al O O", "tags": "00001001110001000001110011011001110110111000011011000011100110111100100022121212221221212222211121112112212222112212212112211122222111111211111111111111111111111111", "positions_angstrom": [[8.664, 9.329, 6.021], [10.185, 8.838, 5.96], [7.684, 6.596, 5.874], [7.259, 2.282, 8.3], [8.292, 8.322, 13.674], [2.057, 10.131, 5.942], [5.978, 1.662, 7.506], [0.708, 4.182, 11.975], [5.783, 9.82, 12.263], [2.839, 2.426, 8.846], [9.453, 3.037, 5.027], [3.985, 9.291, 7.417], [4.941, 5.082, 6.047], [10.039, 10.457, 9.21], [10.035, 4.465, 7.276], [1.264, 8.725, 8.006], [8.048, 9.364, 7.541], [1.68, 3.224, 8.073], [7.469, 8.053, 8.34], [4.845, 7.403, 11.604], [3.656, 7.252, 9.294], [1.67, 8.866, 12.022], [6.226, 5.941, 5.531], [8.746, 0.332, 5.41], [5.339, 4.352, 8.928], [4.174, 6.342, 10.57], [8.416, 2.32, 7.184], [9.285, 1.059, 10.138], [4.249, 3.166, 9.041], [5.539, 1.998, 5.96], [4.389, 0.881, 5.69], [2.981, 5.468, 11.138], [10.213, 7.862, 9.909], [7.824, 1.392, 9.545], [3.386, 0.126, 6.731], [2.296, 2.322, 10.396], [0.616, 5.111, 9.668], [2.026, 5.938, 5.894], [9.764, 1.202, 14.263], [4.616, 9.01, 11.56], [6.829, 3.733, 8.821], [6.88, 1.986, 5.037], [7.811, 8.13, 5.272], [4.512, 8.522, 8.718], [0.859, 4.606, 8.19], [10.179, 2.422, 10.233], [10.359, 0.604, 12.88], [1.22, 8.806, 6.384], [0.959, 2.748, 11.165], [5.376, 5.33, 10.191], [9.922, 4.499, 5.647], [8.8, 5.603, 5.252], [1.813, 5.718, 7.495], [5.887, 7.891, 8.2], [8.983, 7.487, 10.909], [9.266, 0.547, 11.689], [7.019, 7.378, 13.584], [4.932, 5.23, 7.65], [3.539, 5.602, 5.429], [1.556, 9.529, 10.535], [0.711, 9.743, 13.038], [0.9, 5.006, 5.131], [4.594, 9.518, 10.008], [0.512, 9.155, 9.36], [7.743, 7.857, 9.924], [9.219, 6.017, 11.527], [4.967, 3.49, 5.736], [1.839, 7.519, 5.641], [1.274, 7.314, 12.041], [8.409, 1.913, 5.613], [7.998, 6.759, 7.488], [3.024, 1.074, 7.975], [6.274, 5.128, 20.975], [7.385, 3.378, 20.685], [5.128, 0.078, 18.365], [10.107, 10.376, 20.487], [5.706, 7.597, 16.694], [7.716, 1.629, 22.499], [6.681, 10.349, 16.941], [4.907, 1.626, 22.451], [10.106, 3.371, 20.483], [3.609, 10.375, 22.074], [10.446, 6.292, 16.709], [2.137, 10.375, 20.682], [7.387, 10.38, 20.686], [4.071, 1.389, 15.433], [1.022, 1.625, 20.964], [6.22, 5.29, 18.915], [1.024, 8.625, 20.967], [2.465, 8.626, 22.497], [2.464, 1.628, 22.49], [8.862, 3.376, 22.072], [1.024, 5.124, 20.965], [10.038, 3.097, 18.379], [3.65, 9.326, 17.677], [9.429, 7.856, 14.719], [6.274, 8.63, 20.973], [8.649, 8.542, 17.712], [9.044, 4.831, 15.928], [2.267, 4.721, 15.432], [4.858, 10.378, 20.491], [1.627, 5.391, 17.18], [10.374, 8.299, 16.356], [8.861, 10.378, 22.074], [7.718, 5.127, 22.501], [8.323, 0.977, 15.698], [10.159, 1.626, 22.444], [4.908, 5.127, 22.45], [2.136, 6.875, 20.683], [6.271, 1.629, 20.974], [3.702, 1.225, 17.497], [0.946, 4.667, 18.854], [3.61, 6.875, 22.075], [3.607, 3.375, 22.074], [1.954, -0.001, 17.328], [10.104, 6.874, 20.483], [4.908, 8.625, 22.447], [0.7, 9.132, 18.423], [2.465, 5.125, 22.496], [2.026, 1.159, 15.652], [6.086, 1.853, 18.81], [8.864, 6.876, 22.075], [7.718, 8.632, 22.501], [0.738, 1.358, 18.69], [4.262, 4.436, 15.191], [0.257, 3.539, 16.575], [4.856, 6.876, 20.49], [10.16, 5.124, 22.44], [4.856, 3.376, 20.492], [2.137, 3.377, 20.679], [10.16, 8.621, 22.443], [4.524, 6.402, 14.704], [7.341, 5.693, 15.752], [6.054, 8.651, 18.89], [8.721, 1.515, 17.804], [9.504, 10.274, 18.509], [8.375, 4.112, 17.833], [7.386, 6.879, 20.69], [6.315, 3.62, 17.78], [4.865, 6.673, 18.288], [1.722, 8.867, 15.925], [9.975, -0.146, 16.48], [4.643, 4.881, 17.191], [8.049, 2.974, 15.455], [5.94, 4.418, 13.944], [8.866, 8.495, 12.184], [3.77, 8.194, 15.678], [9.425, 4.581, 12.5], [7.106, 3.085, 13.842], [1.286, 5.785, 11.128], [7.732, 9.734, 14.38], [5.31, 2.822, 16.16], [6.121, 10.3, 13.831], [9.985, 4.615, 14.196], [6.466, 1.459, 14.218], [1.177, 2.971, 14.574], [4.689, 10.024, 14.881], [8.183, 3.418, 12.561], [6.268, 6.124, 14.422], [0.949, 1.806, 12.536], [3.216, 9.202, 12.425], [6.956, 8.633, 17.34], [3.434, 2.808, 14.214], [2.995, 6.775, 17.52]]}, "run_times": ["melt and quench of 2 cells with the learned potential PET-MAD, 64 runs (164 atoms): 2,126 to 6,002 s each on 4 vCPUs (AMD EPYC, Intel Xeon).", "r²SCAN relaxation, 128 runs (164 atoms): 113 to 1,000 s each on 16 vCPUs (AMD EPYC, Intel Xeon).", "HSE06 single point, 4 runs (164 atoms): 379 to 558 s each on 16 vCPUs (AMD EPYC)."]}